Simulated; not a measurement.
{"formula": "HfCuAu", "space_group": "P4/mmm", "property": "relaxed structure and formation energy", "method": {"name": "r²SCAN", "program": "our DFT code", "known_error": "On alloys and other crystals with few anions or none in our tests, it missed measured formation enthalpies by 0.05 eV per atom and volumes by 1.5% on average. Its competing phases and elements may have used any of our builds. Put on one zero, their energies agreed within 0.13 meV per atom in nine of ten, but about one magnetic run in fifty ended in another state."}, "notes": ["A learned potential took the relaxation's first steps, and DFT finished it. No distortion of lower symmetry was looked for, except any that an order of spins or orbitals brings, so the crystal may be unstable against one.", "The values with spin–orbit coupling rest on a further run, with no atom moved and the spins started along c. All the others leave it out. In our tests on six compounds, our DFT code and VASP differed by 0.01 eV per atom on average in the coupling's effect on the formation energy.", "The hull is built from a list of measured and predicted phases of these elements, in the same method. Most of those were relaxed by a learned potential and then loosely by DFT, which in a few left the potential's cell as it was.", "In our tests the cohesive energies of 22 transition metals missed by 0.4 eV per atom on average, and a compound carries its elements' errors in proportion.", "The states at the Fermi level are averaged over about 0.1 eV.", "A label such as Hf1 counts that element's sites, in the structure's order.", "The formation energy is relative to hcp Hf, fcc Cu and fcc Au.", "Our list of phases has no other structure of this formula, so none was compared."], "caution": "Some of these results are doubtful; see the notes after them.", "structure": {"cell": {"a": 3.404, "c": 8.638}, "sites": [["Hf", "1a", 0, 0, 0], ["Hf", "1d", 0.5, 0.5, 0.5], ["Cu", "2g", 0, 0, 0.3375], ["Au", "2h", 0.5, 0.5, 0.1804]], "relaxed_in": "r²SCAN", "before_relaxation": {"source": "a calculated one from the Open Quantum Materials Database", "space_group": "P4/mmm", "cell": {"a": 3.43, "c": 8.664}, "sites": [["Hf", "1a", 0, 0, 0], ["Hf", "1d", 0.5, 0.5, 0.5], ["Cu", "2g", 0, 0, 0.3368], ["Au", "2h", 0.5, 0.5, 0.1789]]}}, "values": {"formation_energy_eV_per_atom": -0.367, "energy_above_hull_meV_per_atom": 66, "cohesive_energy_eV_per_atom": 4.93, "band_gap_eV": 0.0, "states_at_fermi_level_per_eV_per_atom": 0.31, "unenhanced_sommerfeld_coefficient_mJ_per_K2_per_mol_of_atoms": 0.74, "density_g_per_cm3": 14.57, "volume_Å3_per_atom": 16.68, "magnetic_order": "ferrimagnetic", "kind_of_order_is_decided_in_this_method": false, "net_moment_μB_per_formula_unit": 0.01, "formation_energy_with_spin_orbit_eV_per_atom": -0.39, "band_gap_with_spin_orbit_eV": 0.0, "states_at_fermi_level_with_spin_orbit_per_eV_per_atom": 0.31, "dimensions_of_bonding": 3, "is_polar": false, "nearest_neighbours_Å": {"Cu–Au": 2.76, "Hf–Au": 2.76}, "neighbours": {"Hf1": "8 Au at 2.87 Å, 2 Cu at 2.92 Å and 4 Hf at 3.40 Å", "Hf2": "2 Au at 2.76 Å, 8 Cu at 2.79 Å and 4 Hf at 3.40 Å", "Cu": "4 Au at 2.76 Å, 5 Hf (4 at 2.79 and 1 at 2.92 Å) and 1 Cu at 2.81 Å", "Au": "5 Hf (1 at 2.76 and 4 at 2.87 Å), 4 Cu at 2.76 Å and 1 Au at 3.12 Å"}, "lowest_mixture_of_other_formulas": [{"formula": "HfAu", "space_group": "P4/nmm", "share_of_atoms": 0.5, "formation_energy_eV_per_atom": -0.584, "structure_is_from": "the Materials Project"}, {"formula": "HfCu4Au", "space_group": "F-43m", "share_of_atoms": 0.5, "formation_energy_eV_per_atom": -0.281, "structure_is_from": "OQMD"}], "energy_above_that_mixture_meV_per_atom": 66}, "notes_on_the_results": {"notes": ["The magnetic order is undecided, since a rougher run with opposed spins, which are slight within the atomic spheres, ended near or below parallel spins and wasn't followed up. DFT often gives a metal weak moments that the real one lacks, so this one's may not be real."]}, "run_times": {"relaxation_and_ground_state": ["The learned potential PET-MAD, first guess at the structure, which DFT may not use (6 atoms): 11 s on 4 vCPUs (Intel Xeon).", "Our DFT code, r²SCAN single point, 13 runs: from 7 s (6 atoms, 300 k-points, light settings) to 1.7 min (12 atoms, 192 k-points, spin-polarised, light settings) on 4 vCPUs, summing to 7.0 min.", "Our DFT code, r²SCAN relaxation, 2 runs (6 atoms): 7 s (800 k-points, 5 steps) and 13 s (384 k-points, spin-polarised, 6 steps) on 16 vCPUs.", "Our DFT code, r²SCAN single point with band energies (6 atoms, 800 k-points, bands at 205 k-points, spin-polarised): 24 s on 16 vCPUs (Intel Xeon).", "Our DFT code, r²SCAN single point with density of states (6 atoms, 216 k-points, 1,728-point k-mesh for the density of states, spin-polarised): 28 s on 4 vCPUs (AMD EPYC).", "Our DFT code, r²SCAN+SOC single point with density of states (6 atoms, 216 k-points, 1,728-point k-mesh for the density of states): 48 s on 16 vCPUs (Intel Xeon).", "Together these used 55 vCPU-minutes."]}}